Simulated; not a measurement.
{"material": "amorphous SiO₂", "defect": "interstitial F", "method": "These results are calculated by density functional theory, in the hybrid HSE06 unless a key names another functional. The film is modelled by 6 periodic cells, with no surface, which were chosen from 12 for a low energy, a wide gap and few dangling bonds. First the learned potential PET-MAD-S 1.6 quenched them from the melt at about 80 K/ps, with springs to keep hot anions from pairing. r²SCAN then aged each by keeping whichever of over 100 local disturbances lowered it, and r²SCAN+rVV10 relaxed it to zero stress. Plain r²SCAN then relaxed its atoms once more. Each site is a random hollow of a cell. The film only relaxes about the defect, and isn't melted or annealed with it, so an impurity that was there during growth may be bonded otherwise. The search can move the defect by a bond or more, and to another place at each charge. Our plane-wave PAW DFT code relaxed each charge at fixed volume and spin, first in r²SCAN (500 eV) from distorted starts and from the neighbouring charges' structures, and then in HSE06 (450 eV) from the best of those, at the k-point (¼, ¼, ¼), with Γ too for the band edges. Spin–orbit coupling and zero-point motion are left out. Charged cells have Kumagai and Oba's correction, and vertical levels that of Gake et al., both in our own code, with the film's dielectric constants from perturbation theory in r²SCAN, at Γ in one to three of its cells.", "known_error": "In our tests, mostly on vacancies, H and main-group guests in oxides and nitrides, a site's thermodynamic level in HSE06 moved by 0.05 eV in VASP at the same structures (root mean square), by 0.2 in a cell four times as large, and by 0.2 with 60% more starts, which moved a mean of six sites by 0.1. Most hardly moved, and a few by 1 eV or more. Those starts moved HSE06's vertical levels by 0.4 eV, and formation energies in both HSE06 and r²SCAN by 0.2, apart from two sites in Si₃N₄. Where we compared them, HSE06's gaps of such cells lay from about 1.5 eV under measured ones (SiO₂ and AlN) to about 1 over (Nb₂O₅), so whether a level near an edge is in a real film's gap isn't settled.", "check_against_measurements": "In HSE06, eleven vertical levels in amorphous oxides were 0.9 eV from measured absorption, photoemission and detrapping energies (root mean square), which misses our bar of 0.6, though an absorption also has the attraction that these leave out. The error in a change was 1.2 eV, against 2.1 for predicting none. HSE06's thermodynamic levels in two silicate glasses failed against redox potentials in melts: under 80% of pairs were in order, and changes were worse than predicting none. A melt compensates each charge and these cells don't, and the errors follow the defect's charge, by about 1 eV for each unit.", "warnings": ["Some of these results are doubtful; see the notes after them."], "definitions": "A level is the Fermi level at which two relaxed charges are equal in energy, whatever barrier lies between them. A vertical level keeps the atoms of its first charge, and has no attraction between electron and hole. Each method's edges are its own highest filled and lowest empty levels of the same cell with nothing added. They can be tail states, and they and the film's own traps can lie on the miscoordinated atoms that a fast quench leaves. U is the level at which a charge gains an electron less that at which it loses one. It is given only at sites where every carrier is on or beside the defect, so its mean needn't be the difference of the mean levels. A carrier counts as spread if under about half of it lies in a sphere of 15 atoms' volume. So small a cell can't hold a shallow, hydrogen-like state. A state with no unpaired electron is spin-restricted. Each method has its own state of each charge, which is the lowest that it found, except that one with a spread carrier has to be 0.7 eV lower to count, and one with a carrier trapped elsewhere 0.5 eV. Charges that weren't tried can be lower, as the film itself can trap further carriers. A bond is any contact within 0.45 Å of the covalent radii's sum that no third atom bridges at over 80°. Formation energies have the Fermi level at the method's own valence edge, and exchange atoms with F₂ molecules. They leave out what the glass itself gained, where undoing the defect shows a gain. An atom's spin or share is that in its Voronoi cell.", "charges_tried": ["0", "−1"], "site": "3 of 6", "place_angstrom": [6.52, 4.79, 2.24], "the_host_cells_atoms_by_number_of_bonds_in_r2scan": {"O": {"2": 72}, "Si": {"4": 36}}, "structure_before_relaxing_made_from_the_r2scan_host": {"lattice_angstrom": [[11.573, 0.278, -0.173], [0.278, 11.647, -0.398], [-0.173, -0.398, 12.012]], "positions_angstrom": {"O1": [11.55, 1.8, 0.83], "O2": [6.22, 11.76, 7.34], "O3": [9.06, 4.94, 7.55], "O4": [9.46, 1.67, 4.5], "O5": [2.82, 9.29, 10.07], "O6": [7.83, 0.16, 9.58], "O7": [5.97, 9.45, 3.18], "O8": [5.04, 8.09, 9.3], "O9": [9.36, 8.62, 0.98], "O10": [10.92, 0.62, 6.37], "O11": [7.13, 5.08, 9.16], "O12": [0.29, 8.32, 0.13], "O13": [6.18, 2.17, 6.28], "O14": [11.46, 4.52, 8.47], "O15": [6.84, 6.25, 6.73], "O16": [9.42, 6.23, 2.07], "O17": [9.95, 2.42, 8.13], "O18": [7.97, 3.73, 5.26], "O19": [4.25, 6.67, 6.3], "O20": [4.4, 7.66, 2.12], "O21": [3.64, 11.32, 11.55], "O22": [7.16, 9.54, 8.37], "O23": [1.06, 10.72, 11.32], "O24": [9.03, 8.34, 3.58], "O25": [0.81, 1.28, 8.5], "O26": [10.84, 4.31, 1.14], "O27": [2.21, 3.88, 9.85], "O28": [11.27, 8.5, 5.04], "O29": [9.69, 3.98, 3.41], "O30": [7.28, 8.12, 10.61], "O31": [9.84, 0.25, 11.17], "O32": [7.1, 7.46, 2.0], "O33": [9.38, 9.54, 9.69], "O34": [6.67, 11.41, 4.75], "O35": [1.03, 6.26, 1.43], "O36": [5.77, 2.05, 1.22], "O37": [2.91, 9.65, 0.79], "O38": [0.55, 5.64, 10.83], "O39": [10.62, 11.47, 8.32], "O40": [3.7, 2.53, 2.79], "O41": [3.81, 9.52, 7.5], "O42": [4.88, 0.26, 3.14], "O43": [10.87, 10.9, 0.81], "O44": [11.3, 9.16, 2.58], "O45": [2.97, 0.24, 9.46], "O46": [2.83, 4.79, 7.46], "O47": [3.2, 2.32, 7.94], "O48": [2.83, 7.27, -0.07], "O49": [8.33, 0.5, 6.56], "O50": [5.54, 6.06, 10.92], "O51": [5.14, 8.74, -0.09], "O52": [2.07, 9.24, 5.57], "O53": [10.55, 3.68, 5.95], "O54": [6.18, 2.53, 3.71], "O55": [4.28, 10.4, 4.9], "O56": [2.76, 7.27, 8.41], "O57": [4.34, 1.89, 10.96], "O58": [8.51, 7.28, 8.47], "O59": [1.81, 7.33, 3.75], "O60": [1.57, 6.69, 6.22], "O61": [5.64, 11.17, 9.85], "O62": [9.91, 10.68, 4.3], "O63": [0.06, 3.0, 11.02], "O64": [4.72, 4.18, 9.17], "O65": [2.75, 4.99, 2.92], "O66": [5.87, 7.0, 4.3], "O67": [11.7, 5.56, 3.37], "O68": [1.82, 3.33, 1.11], "O69": [5.49, 4.56, 5.28], "O70": [2.43, 0.01, 6.89], "O71": [6.23, 3.59, 11.29], "O72": [4.28, 4.17, 0.85], "Si73": [10.28, 3.91, 7.55], "Si74": [9.55, 11.15, 9.48], "Si75": [2.54, 10.13, 11.44], "Si76": [1.23, 6.99, 0.02], "Si77": [10.85, 9.31, 1.02], "Si78": [2.36, 0.97, 8.18], "Si79": [3.82, 8.29, 0.74], "Si80": [5.73, 7.65, 10.69], "Si81": [1.28, 7.89, 5.18], "Si82": [9.57, 0.42, 5.51], "Si83": [10.37, 9.19, 3.91], "Si84": [8.11, 8.6, 9.3], "Si85": [7.85, 5.89, 7.96], "Si86": [3.59, 8.6, 8.82], "Si87": [5.63, 6.13, 5.65], "Si88": [6.75, 11.07, 8.69], "Si89": [8.7, 7.67, 2.13], "Si90": [5.91, 4.7, 10.13], "Si91": [0.65, 4.19, 10.08], "Si92": [2.87, 6.34, 7.09], "Si93": [5.47, 10.8, 3.89], "Si94": [10.89, 1.11, 7.92], "Si95": [5.82, 7.87, 2.92], "Si96": [3.24, 10.19, 6.12], "Si97": [6.72, 0.65, 6.44], "Si98": [4.03, 0.35, 10.66], "Si99": [0.32, 3.05, 0.6], "Si100": [9.45, 3.27, 4.8], "Si101": [10.43, 5.05, 2.49], "Si102": [5.29, 3.13, 0.09], "Si103": [1.47, 5.98, 2.95], "Si104": [3.26, 3.78, 8.63], "Si105": [3.12, 3.77, 1.92], "Si106": [5.14, 1.8, 2.71], "Si107": [6.44, 3.27, 5.12], "Si108": [11.2, 0.36, 0.21], "F109": [6.52, 4.79, 2.24]}}, "gap_in_hse06_ev": 7.48, "gap_in_r2scan_ev": 6.37, "levels": [{"charges": "0/−1", "above_valence_edge_in_hse06_ev": 2.51, "below_conduction_edge_in_hse06_ev": 4.96, "above_valence_edge_in_r2scan_ev": 1.65, "notes_on_hse06": ["Here the spin changes on the atoms beside the F, and hardly on the F itself."]}], "vertical_levels": [{"from_charge": "0", "to_charge": "−1", "above_valence_edge_in_hse06_ev": 5.36, "below_conduction_edge_in_hse06_ev": 2.12}, {"from_charge": "−1", "to_charge": "0", "above_valence_edge_in_hse06_ev": 0.84, "below_conduction_edge_in_hse06_ev": 6.64}], "states_in_hse06": [{"charge": "0", "unpaired_electrons": 1, "carriers": "on or beside the defect", "lowest_of_the_charges_tried_at_fermi_levels": "below 2.51 eV", "formation_energy_in_hse06_ev": -0.4, "formation_energy_in_r2scan_ev": -0.55, "bonds_of_the_added_F": "Si at 1.57 Å", "atoms_with_most_spin": [{"atom": "O36", "spin": 0.91, "from_the_added_atom_angstrom": 2.4, "bonds": "Si at 1.65 Å"}], "unpaired_electrons_tried_in_either_method": [1], "starts": {"HSE06": 1, "r²SCAN": 23}, "largest_force_ev_per_angstrom": 0.03, "relaxed_positions_of_atoms_that_moved_over_0.15_angstrom": {"O5": [2.53, 9.19, 10.18], "O8": [4.93, 8.53, 9.33], "O11": [7.03, 5.26, 8.99], "O13": [6.35, 2.19, 6.31], "O15": [6.95, 6.36, 6.57], "O18": [7.91, 3.72, 4.95], "O23": [1.06, 10.84, 11.47], "O26": [10.88, 4.44, 1.03], "O29": [9.82, 3.82, 3.27], "O36": [5.58, 0.71, 1.83], "O40": [3.48, 2.3, 2.66], "O41": [3.17, 9.4, 7.61], "O42": [4.24, 0.14, 3.88], "O45": [3.18, 0.37, 9.42], "O46": [2.68, 4.81, 7.28], "O47": [3.17, 2.36, 7.78], "O50": [5.28, 6.28, 10.58], "O52": [1.99, 9.4, 5.27], "O54": [5.81, 2.44, 3.81], "O55": [4.52, 9.97, 5.42], "O56": [2.91, 7.04, 8.64], "O57": [4.54, 1.84, 11.18], "O59": [1.87, 7.19, 3.83], "O60": [1.66, 7.01, 6.39], "O64": [4.64, 4.25, 8.93], "O65": [2.7, 4.83, 2.92], "O68": [1.83, 3.34, 0.93], "O71": [6.11, 3.91, 11.08], "O72": [4.37, 4.1, 0.97], "Si80": [5.65, 7.84, 10.59], "Si86": [3.36, 8.56, 8.96], "Si90": [5.75, 4.91, 9.88], "Si93": [5.38, 10.63, 4.23], "Si96": [3.11, 10.11, 6.18], "Si102": [5.47, 3.34, 0.04], "Si104": [3.17, 3.82, 8.44], "Si106": [4.78, 1.44, 3.07], "F109": [6.57, 2.73, 0.98]}}, {"charge": "−1", "unpaired_electrons": 0, "lowest_of_the_charges_tried_at_fermi_levels": "above 2.51 eV", "formation_energy_in_hse06_ev": 2.12, "formation_energy_in_r2scan_ev": 1.1, "correction_included_in_hse06_ev": 0.37, "bonds_of_the_added_F": "Si at 1.65 Å", "unpaired_electrons_tried_in_either_method": [0], "starts": {"HSE06": 1, "r²SCAN": 17}, "largest_force_ev_per_angstrom": 0.035, "relaxed_positions_of_atoms_that_moved_over_0.15_angstrom": {"O11": [7.06, 5.17, 9.05], "O36": [5.62, 1.76, 1.27], "O42": [4.7, 0.17, 3.25], "O45": [3.06, 0.38, 9.55], "O54": [6.03, 2.41, 3.79], "O57": [4.52, 1.96, 11.12], "O64": [4.67, 4.26, 9.04], "O71": [6.27, 3.56, 11.05], "Si98": [4.13, 0.48, 10.77], "Si102": [5.62, 3.21, 0.33], "Si106": [5.01, 1.69, 2.74], "F109": [6.77, 3.83, 1.33]}}], "notes_on_the_results": {"warnings": ["HSE06 often shares a hole between two O in silica, as at five of our six sites of Al there, where spin resonance finds it on one."]}}